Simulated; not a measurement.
{"material": "amorphous Al₀.₈Si₀.₂O₀.₆₄N₀.₆₄ on InGaAs₂", "family": "amorphous insulators on silicon, germanium and other cubic channels", "design": {"channel": "InGaAs2", "host": "Al", "guest": "Si", "share": 0.2, "nitrogen": 0.5}, "what": "one periodic stack of amorphous Al₀.₈Si₀.₂O₀.₆₄N₀.₆₄ and InGaAs₂(001), with two interfaces", "formula": "Al64Ga24In24As40N56O56Si16", "method": "A stack is periodic, with two abrupt interfaces on InGaAs₂(001), and has no native oxide, interlayer, hydrogen or fixed charge. Both of the channel's faces end in Ga and In. The insulator has just enough extra anions to take the electrons of the faces' cut bonds. The channel is an unstrained, ordered cell of eight atoms, and not a random alloy. The insulator was melted and quenched between the faces by the learned potential PET-MAD, with every mass set to 25 u, under restraints that keep the channel whole, its back bonds free of anions, the anions apart and the film unpolarised. Then r²SCAN relaxed it for up to about eight steps at one k-point, with the channel's inner planes held, and lined up the two sides by the potentials at their atoms. The insulator's edges are medians over 6 cells of the glass alone, which PET-MAD quenched and r²SCAN relaxed. They are from PBE0 with 1/ε∞ of exact exchange, in one snapshot of PET-MAD's zero-point and 300 K vibrations. The channel's edges are HSE06's at r²SCAN's lattice, with the valence edge raised as spin–orbit coupling raises r²SCAN's. The code is our DFT code, but for the channel's lattice and spin–orbit shift and the glass's ε∞, which are VASP's.", "check_against_measurements": {"summary": "This method failed its check, against internal photoemission from one group on 12 channels and photoemission from seven groups on silicon. Between channels, a change in the insulator's conduction edge over the channel's valence edge was 0.68 eV off (root mean square), where 0.5 was allowed and predicting no change gives 0.70. A change of insulator was 0.69 eV off for electrons, against 0.64, and 0.87 for holes, against 0.92. Without silica, both were about twice as far off as predicting no change. Against internal photoemission, the conduction edges of insulators other than silica lay 0.5 eV too low on silicon, on average, and 0.5 eV too high on germanium. Barriers for holes were 0.7 eV too high on average, and Al₂O₃'s and HfO₂'s on silicon 0.9 to 2.3 eV too high. Nine of the alloy channels weren't compared, SiGe among them. The channel's gap, which the barrier for electrons subtracts, is unchecked, as are the density, the permittivity and the bonds.", "properties": {}}, "caveats": ["The potential feels no long-range field, and it sets where the ions near the interface end up, and so the interface's dipole. Melting eight pairs again in r²SCAN moved their mean barriers by up to 0.7 eV, and the standard errors leave that out.", "A stack has a gap if r²SCAN gives it over 0.3 eV at its one k-point. The others are averaged in, and the mean is unsound if they are the majority.", "By our own rule, a cell is partly crystallised if its cations' strongest Bragg peak is over half a perfect crystal's. Glassy ones have 0.15 to 0.4 of it, and some lie between.", "The hybrid's gaps of these glasses can miss those of real films by about 2 eV either way. Silica's is 9.9 eV against a measured 8.9 (Afanas'ev and Stesmans, 2000)."], "against_photoemission": "This very pair wasn't compared. In the check's Al₂O₃ on InGaAs₂, the insulator's conduction edge over the channel's valence edge is 0.27 eV below one group's measured value, and the barrier for holes is 1.33 eV above what follows from that group's gap of the insulator. Nitrogen moves the valence edge, and this design may miss by another amount.", "this_stack": {"electron_barrier_ev": 2.993, "hole_barrier_ev": 1.601, "r2scan_gap_at_one_k_point_ev": 0.537}, "mean_of_all_stacks": {"electron_barrier_ev": 2.698, "hole_barrier_ev": 1.896, "percent_with_a_gap": 70.0}, "partly_crystallised": false, "strongest_bragg_peak_of_the_cations": 0.216, "mean_atom_of_the_channel_faces": {"bonds_to_insulator_anions": 1.938, "bonds_to_insulator_cations": 0.438, "bonds_along_the_face": 0.0, "share_with_under_four_bonds": 0.125}, "largest_force_left_ev_angstrom": 0.125, "quench_ps": 13.8, "structure_from_learned_potential": {"lattice_angstrom": [[11.782, 0.0, 0.0], [0.0, 11.782, 0.0], [0.0, 0.0, 33.237]], "sites_fractional": [["Ga", 0.0286, 0.0352, 0.4388], ["In", 0.3083, 0.2954, 0.4509], ["Ga", 0.9877, 0.5353, 0.445], ["In", 0.2836, 0.8009, 0.45], ["Ga", 0.4729, 0.995, 0.4206], ["In", 0.77, 0.3454, 0.4567], ["Ga", 0.5066, 0.5169, 0.4445], ["In", 0.7163, 0.7538, 0.435], ["As", 0.1153, 0.3794, 0.4089], ["As", 0.3806, 0.156, 0.3925], ["As", 0.1201, 0.8808, 0.4009], ["As", 0.3792, 0.6398, 0.4033], ["As", 0.6185, 0.3855, 0.3986], ["As", 0.8834, 0.1589, 0.4087], ["As", 0.6174, 0.8891, 0.3878], ["As", 0.8828, 0.6467, 0.396], ["Ga", 0.0085, 0.2572, 0.3579], ["In", 0.25, 0.0048, 0.3539], ["Ga", 0.0072, 0.7594, 0.3536], ["In", 0.2475, 0.5032, 0.359], ["Ga", 0.5121, 0.2597, 0.3514], ["In", 0.7705, 0.0233, 0.355], ["Ga", 0.4951, 0.7451, 0.3532], ["In", 0.7556, 0.5065, 0.3541], ["As", 0.1151, 0.125, 0.3102], ["As", 0.385, 0.375, 0.3102], ["As", 0.1151, 0.625, 0.3102], ["As", 0.385, 0.875, 0.3102], ["As", 0.6151, 0.125, 0.3102], ["As", 0.885, 0.375, 0.3102], ["As", 0.6151, 0.625, 0.3102], ["As", 0.885, 0.875, 0.3102], ["Ga", 0.0, 0.0, 0.2658], ["In", 0.25, 0.25, 0.2658], ["Ga", 0.0, 0.5, 0.2658], ["In", 0.25, 0.75, 0.2658], ["Ga", 0.5, 0.0, 0.2658], ["In", 0.75, 0.25, 0.2658], ["Ga", 0.5, 0.5, 0.2658], ["In", 0.75, 0.75, 0.2658], ["As", 0.1151, 0.375, 0.2215], ["As", 0.385, 0.125, 0.2215], ["As", 0.1151, 0.875, 0.2215], ["As", 0.385, 0.625, 0.2215], ["As", 0.6151, 0.375, 0.2215], ["As", 0.885, 0.125, 0.2215], ["As", 0.6151, 0.875, 0.2215], ["As", 0.885, 0.625, 0.2215], ["Ga", 0.0, 0.25, 0.1772], ["In", 0.25, 0.0, 0.1772], ["Ga", 0.0, 0.75, 0.1772], ["In", 0.25, 0.5, 0.1772], ["Ga", 0.5, 0.25, 0.1772], ["In", 0.75, 0.0, 0.1772], ["Ga", 0.5, 0.75, 0.1772], ["In", 0.75, 0.5, 0.1772], ["As", 0.1151, 0.125, 0.1329], ["As", 0.385, 0.375, 0.1329], ["As", 0.1151, 0.625, 0.1329], ["As", 0.385, 0.875, 0.1329], ["As", 0.6151, 0.125, 0.1329], ["As", 0.885, 0.375, 0.1329], ["As", 0.6151, 0.625, 0.1329], ["As", 0.885, 0.875, 0.1329], ["Ga", 0.0053, 0.9937, 0.0887], ["In", 0.2497, 0.2506, 0.0893], ["Ga", 0.0085, 0.4924, 0.0903], ["In", 0.2569, 0.7411, 0.0879], ["Ga", 0.4986, 0.0059, 0.0893], ["In", 0.7529, 0.2413, 0.0865], ["Ga", 0.4999, 0.5029, 0.0886], ["In", 0.7491, 0.7481, 0.0884], ["As", 0.1266, 0.3821, 0.0428], ["As", 0.3631, 0.1058, 0.0464], ["As", 0.1147, 0.8599, 0.0411], ["As", 0.4055, 0.6381, 0.0425], ["As", 0.612, 0.3721, 0.0439], ["As", 0.8938, 0.1071, 0.0419], ["As", 0.6345, 0.8926, 0.0439], ["As", 0.8833, 0.6077, 0.048], ["Ga", 0.011, 0.2431, 0.0048], ["In", 0.2549, 0.9515, 0.9892], ["Ga", 0.0017, 0.7136, 0.0029], ["In", 0.2873, 0.4955, 0.0005], ["Ga", 0.4677, 0.2504, 0.0107], ["In", 0.8004, 0.9507, 0.9915], ["Ga", 0.5104, 0.8205, 0.9939], ["In", 0.7762, 0.4684, 0.0013], ["O", 0.9381, 0.6385, 0.7259], ["O", 0.4752, 0.3976, 0.6291], ["Al", 0.1573, 0.1635, 0.9206], ["O", 0.7101, 0.6839, 0.8505], ["Al", 0.8452, 0.4145, 0.691], ["O", 0.4354, 0.2808, 0.8788], ["N", 0.3846, 0.9416, 0.4596], ["O", 0.7239, 0.0291, 0.9412], ["O", 0.4434, 0.0503, 0.8977], ["O", 0.0813, 0.0648, 0.4873], ["O", 0.5188, 0.1103, 0.8126], ["O", 0.176, 0.5727, 0.7056], ["N", 0.1329, 0.0458, 0.8811], ["Al", 0.2156, 0.7238, 0.7096], ["Si", 0.5099, 0.2257, 0.7252], ["N", 0.5144, 0.9755, 0.6228], ["O", 0.0368, 0.4809, 0.8497], ["Al", 0.9428, 0.3185, 0.9361], ["Si", 0.4161, 0.0785, 0.945], ["Al", 0.5148, 0.2796, 0.5025], ["Si", 0.3912, 0.0775, 0.7883], ["Al", 0.7106, 0.5376, 0.8334], ["Al", 0.3324, 0.3397, 0.6191], ["O", 0.8894, 0.3418, 0.9852], ["N", 0.0048, 0.41, 0.6827], ["Al", 0.0897, 0.0059, 0.5356], ["O", 0.6615, 0.2401, 0.4968], ["Al", 0.7159, 0.1617, 0.5381], ["Al", 0.6583, 0.8193, 0.764], ["Al", 0.4049, 0.444, 0.5376], ["O", 0.1132, 0.5937, 0.4679], ["N", 0.7102, 0.9568, 0.7865], ["N", 0.1052, 0.815, 0.7309], ["Al", 0.6626, 0.1029, 0.789], ["Al", 0.1213, 0.3319, 0.7773], ["O", 0.7105, 0.3659, 0.6116], ["Si", 0.1214, 0.3072, 0.6839], ["Al", 0.4977, 0.5505, 0.6466], ["Al", 0.4706, 0.8729, 0.9137], ["N", 0.5407, 0.1899, 0.6752], ["O", 0.8978, 0.2181, 0.7424], ["N", 0.6413, 0.1743, 0.5884], ["Al", 0.9951, 0.7522, 0.7622], ["Al", 0.0023, 0.955, 0.8714], ["N", 0.6324, 0.6046, 0.4588], ["O", 0.2917, 0.7155, 0.8147], ["Al", 0.9361, 0.5139, 0.5358], ["Al", 0.7743, 0.5628, 0.7618], ["N", 0.0605, 0.665, 0.804], ["O", 0.945, 0.0279, 0.797], ["N", 0.0273, 0.4505, 0.7692], ["O", 0.8255, 0.7654, 0.582], ["Al", 0.9303, 0.1457, 0.6966], ["O", 0.9938, 0.8887, 0.918], ["Al", 0.7984, 0.2366, 0.6099], ["O", 0.2795, 0.1108, 0.949], ["O", 0.8924, 0.2896, 0.8844], ["Al", 0.4034, 0.0267, 0.505], ["Al", 0.9955, 0.2592, 0.5655], ["Al", 0.7534, 0.2664, 0.8605], ["N", 0.2773, 0.009, 0.5405], ["N", 0.216, 0.7915, 0.508], ["O", 0.1995, 0.5923, 0.5523], ["N", 0.4312, 0.9491, 0.9665], ["Al", 0.0465, 0.5656, 0.8978], ["N", 0.6239, 0.5951, 0.6133], ["N", 0.185, 0.3028, 0.7289], ["Si", 0.2532, 0.8671, 0.5486], ["Al", 0.062, 0.9265, 0.6992], ["Si", 0.7282, 0.6078, 0.4959], ["O", 0.5396, 0.7752, 0.7988], ["Al", 0.6052, 0.886, 0.6707], ["Al", 0.0388, 0.335, 0.8658], ["N", 0.6511, 0.1826, 0.7391], ["Al", 0.4678, 0.8333, 0.6067], ["O", 0.1242, 0.8512, 0.8493], ["Al", 0.0433, 0.5193, 0.7215], ["Si", 0.9574, 0.7639, 0.9291], ["O", 0.7304, 0.984, 0.5545], ["N", 0.3468, 0.1844, 0.6134], ["N", 0.0614, 0.1808, 0.6697], ["N", 0.6668, 0.4208, 0.867], ["N", 0.8315, 0.5407, 0.6592], ["O", 0.5142, 0.3438, 0.5509], ["Si", 0.6675, 0.4323, 0.9204], ["Al", 0.3275, 0.303, 0.7505], ["Al", 0.226, 0.9138, 0.886], ["N", 0.187, 0.6448, 0.8784], ["Al", 0.5084, 0.1474, 0.8645], ["O", 0.3594, 0.8496, 0.8789], ["Al", 0.4669, 0.6176, 0.9303], ["Al", 0.7088, 0.7457, 0.6119], ["Al", 0.5889, 0.0293, 0.5783], ["O", 0.3754, 0.9439, 0.7862], ["Si", 0.6741, 0.1439, 0.6878], ["Si", 0.5744, 0.6303, 0.5656], ["N", 0.5217, 0.4609, 0.927], ["O", 0.343, 0.5744, 0.6298], ["N", 0.8456, 0.9462, 0.86], ["Si", 0.1572, 0.7221, 0.8343], ["O", 0.3624, 0.4709, 0.8534], ["Al", 0.7633, 0.285, 0.757], ["O", 0.5689, 0.8319, 0.7211], ["N", 0.5083, 0.1892, 0.9564], ["N", 0.7013, 0.0104, 0.6764], ["N", 0.7591, 0.7612, 0.5009], ["N", 0.4452, 0.5876, 0.5518], ["O", 0.3649, 0.3469, 0.9783], ["N", 0.0403, 0.2035, 0.952], ["O", 0.9842, 0.6652, 0.5302], ["Al", 0.5072, 0.4761, 0.8697], ["N", 0.4318, 0.4067, 0.4806], ["N", 0.7479, 0.4257, 0.7337], ["O", 0.8752, 0.7868, 0.9698], ["O", 0.931, 0.6841, 0.8873], ["Al", 0.3272, 0.6407, 0.5802], ["O", 0.3167, 0.6049, 0.9469], ["O", 0.6328, 0.532, 0.7872], ["N", 0.6593, 0.1447, 0.8792], ["Al", 0.4576, 0.1111, 0.639], ["O", 0.2158, 0.8515, 0.9363], ["O", 0.2234, 0.378, 0.6553], ["Al", 0.4444, 0.3253, 0.9337], ["O", 0.4068, 0.1788, 0.4952], ["N", 0.0464, 0.4014, 0.5434], ["Si", 0.9959, 0.5352, 0.8067], ["N", 0.397, 0.1553, 0.7462], ["N", 0.5005, 0.7674, 0.654], ["N", 0.522, 0.7498, 0.9461], ["Si", 0.8301, 0.951, 0.6633], ["O", 0.1329, 0.95, 0.6515], ["N", 0.9234, 0.988, 0.7012], ["Al", 0.5765, 0.7542, 0.8511], ["O", 0.8763, 0.5154, 0.5839], ["Si", 0.481, 0.7214, 0.7019], ["N", 0.773, 0.2203, 0.808], ["N", 0.8605, 0.1779, 0.5558], ["Al", 0.208, 0.7024, 0.9313], ["Al", 0.8894, 0.784, 0.5367], ["Al", 0.815, 0.6779, 0.6906], ["Al", 0.8576, 0.7106, 0.8376], ["Al", 0.1271, 0.6682, 0.512], ["O", 0.187, 0.718, 0.6542], ["Al", 0.6457, 0.8664, 0.5298], ["O", 0.2664, 0.3421, 0.7991], ["O", 0.5989, 0.8841, 0.8805], ["N", 0.8522, 0.5628, 0.8112], ["N", 0.0947, 0.129, 0.5765], ["Al", 0.6549, 0.1652, 0.9345], ["O", 0.7925, 0.2196, 0.6709], ["N", 0.4736, 0.3592, 0.7391], ["Al", 0.3359, 0.6223, 0.8559], ["N", 0.1865, 0.2746, 0.8801], ["N", 0.3213, 0.799, 0.5885], ["O", 0.3033, 0.1286, 0.8223], ["O", 0.9495, 0.9289, 0.5363], ["N", 0.5275, 0.5823, 0.7008], ["O", 0.9336, 0.3145, 0.612], ["Al", 0.7505, 0.5092, 0.6127], ["N", 0.5884, 0.7776, 0.5719], ["Al", 0.1882, 0.8346, 0.6222], ["O", 0.7482, 0.5213, 0.9425], ["Al", 0.0499, 0.0743, 0.6293], ["Al", 0.2077, 0.5493, 0.6532], ["N", 0.0507, 0.2395, 0.8165], ["O", 0.13, 0.8823, 0.575], ["O", 0.1052, 0.5115, 0.613], ["N", 0.3597, 0.7435, 0.729], ["O", 0.703, 0.3059, 0.937], ["Al", 0.7149, 0.9878, 0.8861], ["N", 0.7662, 0.8085, 0.6607], ["N", 0.4851, 0.6371, 0.8723], ["N", 0.0588, 0.6712, 0.9496], ["N", 0.8812, 0.8043, 0.795], ["Al", 0.305, 0.3317, 0.8505], ["Al", 0.9638, 0.4625, 0.6275], ["N", 0.537, 0.985, 0.5283], ["Al", 0.3906, 0.799, 0.7796], ["N", 0.8987, 0.019, 0.623], ["Si", 0.8421, 0.9373, 0.8073], ["Al", 0.165, 0.1523, 0.8415], ["Al", 0.571, 0.4783, 0.7385], ["N", 0.8476, 0.5056, 0.4877], ["N", 0.2823, 0.3912, 0.569], ["O", 0.6762, 0.5675, 0.539], ["Al", 0.9251, 0.173, 0.7942], ["O", 0.0269, 0.4309, 0.9187], ["Al", 0.8705, 0.0188, 0.5697], ["Al", 0.2537, 0.1288, 0.5757], ["O", 0.7345, 0.6932, 0.7386], ["Si", 0.1578, 0.4606, 0.5673], ["Al", 0.5731, 0.3151, 0.599]]}, "structure_after_r2scan": {"lattice_angstrom": [[11.782, 0.0, 0.0], [0.0, 11.782, 0.0], [0.0, 0.0, 33.237]], "sites_fractional": [["Ga", 0.0167, 0.0193, 0.439], ["In", 0.2985, 0.2916, 0.4484], ["Ga", 0.9698, 0.5335, 0.4459], ["In", 0.289, 0.8007, 0.4525], ["Ga", 0.4738, 0.9901, 0.4233], ["In", 0.7611, 0.3379, 0.4557], ["Ga", 0.4967, 0.5139, 0.4439], ["In", 0.7081, 0.7532, 0.4372], ["As", 0.1079, 0.3769, 0.4086], ["As", 0.378, 0.148, 0.3932], ["As", 0.1206, 0.8743, 0.4016], ["As", 0.3743, 0.6399, 0.4029], ["As", 0.6116, 0.3823, 0.398], ["As", 0.8816, 0.1547, 0.4086], ["As", 0.615, 0.8862, 0.3876], ["As", 0.8753, 0.6496, 0.3963], ["Ga", 0.0074, 0.2549, 0.3577], ["In", 0.2464, 0.0011, 0.3542], ["Ga", 0.0058, 0.7565, 0.3539], ["In", 0.2444, 0.5013, 0.3595], ["Ga", 0.5089, 0.2554, 0.3519], ["In", 0.7675, 0.0202, 0.3554], ["Ga", 0.4932, 0.7427, 0.3533], ["In", 0.7521, 0.5043, 0.3549], ["As", 0.1151, 0.125, 0.3102], ["As", 0.385, 0.375, 0.3102], ["As", 0.1151, 0.625, 0.3102], ["As", 0.385, 0.875, 0.3102], ["As", 0.6151, 0.125, 0.3102], ["As", 0.885, 0.375, 0.3102], ["As", 0.6151, 0.625, 0.3102], ["As", 0.885, 0.875, 0.3102], ["Ga", 0.0, 0.0, 0.2658], ["In", 0.25, 0.25, 0.2658], ["Ga", 0.0, 0.5, 0.2658], ["In", 0.25, 0.75, 0.2658], ["Ga", 0.5, 0.0, 0.2658], ["In", 0.75, 0.25, 0.2658], ["Ga", 0.5, 0.5, 0.2658], ["In", 0.75, 0.75, 0.2658], ["As", 0.1151, 0.375, 0.2215], ["As", 0.385, 0.125, 0.2215], ["As", 0.1151, 0.875, 0.2215], ["As", 0.385, 0.625, 0.2215], ["As", 0.6151, 0.375, 0.2215], ["As", 0.885, 0.125, 0.2215], ["As", 0.6151, 0.875, 0.2215], ["As", 0.885, 0.625, 0.2215], ["Ga", 0.0, 0.25, 0.1772], ["In", 0.25, 0.0, 0.1772], ["Ga", 0.0, 0.75, 0.1772], ["In", 0.25, 0.5, 0.1772], ["Ga", 0.5, 0.25, 0.1772], ["In", 0.75, 0.0, 0.1772], ["Ga", 0.5, 0.75, 0.1772], ["In", 0.75, 0.5, 0.1772], ["As", 0.1151, 0.125, 0.1329], ["As", 0.385, 0.375, 0.1329], ["As", 0.1151, 0.625, 0.1329], ["As", 0.385, 0.875, 0.1329], ["As", 0.6151, 0.125, 0.1329], ["As", 0.885, 0.375, 0.1329], ["As", 0.6151, 0.625, 0.1329], ["As", 0.885, 0.875, 0.1329], ["Ga", 0.0025, 0.994, 0.0884], ["In", 0.2489, 0.2507, 0.0888], ["Ga", 0.007, 0.4924, 0.0897], ["In", 0.2551, 0.7422, 0.0871], ["Ga", 0.4977, 0.0054, 0.0886], ["In", 0.7507, 0.242, 0.0861], ["Ga", 0.4993, 0.5023, 0.0882], ["In", 0.7476, 0.7493, 0.088], ["As", 0.1205, 0.3785, 0.0418], ["As", 0.3555, 0.099, 0.0463], ["As", 0.1049, 0.8545, 0.0405], ["As", 0.4024, 0.6357, 0.0416], ["As", 0.6043, 0.3671, 0.0428], ["As", 0.8855, 0.1021, 0.0417], ["As", 0.6274, 0.8878, 0.0425], ["As", 0.8749, 0.6013, 0.0478], ["Ga", 0.0009, 0.2383, 0.0042], ["In", 0.2417, 0.9415, 0.9875], ["Ga", 0.9909, 0.7061, 0.0022], ["In", 0.2804, 0.4911, 0.0001], ["Ga", 0.4579, 0.2435, 0.0101], ["In", 0.7922, 0.944, 0.9897], ["Ga", 0.5004, 0.8117, 0.9927], ["In", 0.7667, 0.4636, 0.9997], ["O", 0.9168, 0.6212, 0.7261], ["O", 0.4551, 0.3822, 0.6282], ["Al", 0.1427, 0.1528, 0.92], ["O", 0.695, 0.6719, 0.8495], ["Al", 0.8222, 0.3975, 0.688], ["O", 0.4201, 0.2683, 0.8786], ["N", 0.4132, 0.9214, 0.4663], ["O", 0.7105, 0.0197, 0.9402], ["O", 0.4337, 0.0385, 0.8983], ["O", 0.0577, 0.0289, 0.4898], ["O", 0.5035, 0.0969, 0.8119], ["O", 0.1548, 0.5589, 0.7035], ["N", 0.117, 0.0347, 0.8808], ["Al", 0.1975, 0.7086, 0.7076], ["Si", 0.4938, 0.214, 0.7255], ["N", 0.4899, 0.9662, 0.6234], ["O", 0.0225, 0.4689, 0.8488], ["Al", 0.9299, 0.3087, 0.9354], ["Si", 0.4038, 0.0695, 0.9453], ["Al", 0.5038, 0.2796, 0.5001], ["Si", 0.3756, 0.064, 0.7877], ["Al", 0.6959, 0.5261, 0.8318], ["Al", 0.3118, 0.3248, 0.6183], ["O", 0.8796, 0.3368, 0.9847], ["N", 0.9847, 0.3943, 0.681], ["Al", 0.047, 0.9847, 0.5394], ["O", 0.65, 0.2442, 0.4953], ["Al", 0.6825, 0.1452, 0.5345], ["Al", 0.6425, 0.806, 0.7633], ["Al", 0.385, 0.4321, 0.5368], ["O", 0.0987, 0.5865, 0.4671], ["N", 0.6956, 0.9439, 0.7852], ["N", 0.0882, 0.7998, 0.7295], ["Al", 0.6479, 0.0898, 0.788], ["Al", 0.1058, 0.3187, 0.7767], ["O", 0.6933, 0.3626, 0.6093], ["Si", 0.1039, 0.294, 0.6837], ["Al", 0.4789, 0.5323, 0.6456], ["Al", 0.457, 0.867, 0.9123], ["N", 0.5216, 0.1781, 0.6753], ["O", 0.8822, 0.2054, 0.7416], ["N", 0.6286, 0.167, 0.5897], ["Al", 0.979, 0.7384, 0.7614], ["Al", 0.9866, 0.9442, 0.8704], ["N", 0.6236, 0.6012, 0.4567], ["O", 0.2774, 0.7045, 0.8136], ["Al", 0.9239, 0.4984, 0.5345], ["Al", 0.7634, 0.5516, 0.7599], ["N", 0.0475, 0.6519, 0.8029], ["O", 0.9308, 0.0153, 0.7961], ["N", 0.0127, 0.4375, 0.7684], ["O", 0.7971, 0.7096, 0.5835], ["Al", 0.9145, 0.132, 0.6962], ["O", 0.9788, 0.8763, 0.9168], ["Al", 0.7748, 0.2295, 0.6072], ["O", 0.2668, 0.1013, 0.9482], ["O", 0.878, 0.2795, 0.8837], ["Al", 0.4227, 0.0241, 0.508], ["Al", 0.9744, 0.2379, 0.5631], ["Al", 0.7394, 0.2557, 0.8593], ["N", 0.3006, 0.9957, 0.5429], ["N", 0.2095, 0.781, 0.5077], ["O", 0.1815, 0.5765, 0.551], ["N", 0.4177, 0.94, 0.9668], ["Al", 0.0333, 0.5539, 0.8966], ["N", 0.5993, 0.584, 0.6113], ["N", 0.1698, 0.2904, 0.7283], ["Si", 0.2477, 0.862, 0.5472], ["Al", 0.045, 0.9125, 0.6986], ["Si", 0.7127, 0.5985, 0.4959], ["O", 0.5233, 0.762, 0.7977], ["Al", 0.5883, 0.8775, 0.6711], ["Al", 0.0245, 0.3231, 0.8647], ["N", 0.6355, 0.1703, 0.7384], ["Al", 0.4462, 0.8234, 0.6071], ["O", 0.1096, 0.8402, 0.8481], ["Al", 0.0232, 0.5036, 0.72], ["Si", 0.9437, 0.7518, 0.9283], ["O", 0.7099, 0.9262, 0.5783], ["N", 0.3221, 0.1706, 0.6143], ["N", 0.0465, 0.1669, 0.6698], ["N", 0.6524, 0.41, 0.8661], ["N", 0.8138, 0.5282, 0.657], ["O", 0.4973, 0.3346, 0.5497], ["Si", 0.6543, 0.4226, 0.9194], ["Al", 0.3121, 0.2916, 0.7503], ["Al", 0.2103, 0.9034, 0.885], ["N", 0.1727, 0.6343, 0.8773], ["Al", 0.4936, 0.1354, 0.8637], ["O", 0.3444, 0.8423, 0.8784], ["Al", 0.4554, 0.61, 0.9289], ["Al", 0.6781, 0.7377, 0.6123], ["Al", 0.5876, 0.0182, 0.5857], ["O", 0.3609, 0.9306, 0.7838], ["Si", 0.6564, 0.1351, 0.6868], ["Si", 0.5504, 0.6187, 0.5637], ["N", 0.5088, 0.4522, 0.9259], ["O", 0.3244, 0.5606, 0.6289], ["N", 0.8306, 0.9376, 0.859], ["Si", 0.1425, 0.7113, 0.8331], ["O", 0.3481, 0.4594, 0.8532], ["Al", 0.748, 0.2733, 0.7561], ["O", 0.5517, 0.8202, 0.7207], ["N", 0.4959, 0.1805, 0.9561], ["N", 0.6848, 0.0021, 0.6742], ["N", 0.745, 0.7501, 0.5031], ["N", 0.4219, 0.5763, 0.5496], ["O", 0.3559, 0.341, 0.9783], ["N", 0.0258, 0.1923, 0.9518], ["O", 0.9721, 0.6519, 0.5305], ["Al", 0.4935, 0.4662, 0.8689], ["N", 0.4181, 0.4023, 0.4789], ["N", 0.7313, 0.4137, 0.7323], ["O", 0.8636, 0.7769, 0.9696], ["O", 0.9168, 0.6715, 0.8868], ["Al", 0.3066, 0.6279, 0.5798], ["O", 0.3052, 0.5973, 0.9462], ["O", 0.6187, 0.5201, 0.786], ["N", 0.6448, 0.1353, 0.8784], ["Al", 0.4334, 0.1007, 0.6402], ["O", 0.2009, 0.8411, 0.9356], ["O", 0.204, 0.3661, 0.6544], ["Al", 0.4325, 0.316, 0.9331], ["O", 0.408, 0.1692, 0.4922], ["N", 0.0301, 0.3813, 0.5406], ["Si", 0.9819, 0.5229, 0.8057], ["N", 0.3804, 0.1436, 0.746], ["N", 0.4905, 0.7579, 0.653], ["N", 0.5105, 0.7426, 0.9445], ["Si", 0.8141, 0.9383, 0.6645], ["O", 0.1156, 0.9361, 0.6504], ["N", 0.9062, 0.9739, 0.703], ["Al", 0.562, 0.7434, 0.8499], ["O", 0.8616, 0.4924, 0.5813], ["Si", 0.4666, 0.708, 0.7005], ["N", 0.7579, 0.2076, 0.807], ["N", 0.8334, 0.1517, 0.5537], ["Al", 0.1946, 0.6922, 0.9302], ["Al", 0.8677, 0.7579, 0.5419], ["Al", 0.7962, 0.6642, 0.689], ["Al", 0.8422, 0.6973, 0.837], ["Al", 0.1158, 0.6593, 0.5115], ["O", 0.1651, 0.7039, 0.6517], ["Al", 0.6398, 0.8576, 0.5337], ["O", 0.251, 0.3282, 0.7991], ["O", 0.5848, 0.8739, 0.8789], ["N", 0.8382, 0.5503, 0.8103], ["N", 0.0788, 0.1112, 0.5748], ["Al", 0.6423, 0.1561, 0.9336], ["O", 0.7736, 0.2142, 0.6702], ["N", 0.4586, 0.3477, 0.7393], ["Al", 0.3214, 0.6107, 0.8546], ["N", 0.1714, 0.2623, 0.8793], ["N", 0.3016, 0.7857, 0.5885], ["O", 0.2874, 0.1115, 0.822], ["O", 0.9155, 0.9057, 0.5426], ["N", 0.5118, 0.5688, 0.699], ["O", 0.9148, 0.2944, 0.6091], ["Al", 0.7348, 0.5087, 0.6089], ["N", 0.5585, 0.7665, 0.5689], ["Al", 0.1703, 0.8223, 0.6205], ["O", 0.7358, 0.5128, 0.9407], ["Al", 0.0366, 0.0634, 0.6292], ["Al", 0.1876, 0.5334, 0.6515], ["N", 0.0353, 0.227, 0.8159], ["O", 0.1201, 0.8792, 0.5715], ["O", 0.0858, 0.4935, 0.6107], ["N", 0.3432, 0.7295, 0.7267], ["O", 0.6897, 0.297, 0.9368], ["Al", 0.7003, 0.978, 0.8848], ["N", 0.7493, 0.7979, 0.6604], ["N", 0.4703, 0.6264, 0.8712], ["N", 0.0459, 0.6605, 0.949], ["N", 0.8669, 0.7914, 0.7948], ["Al", 0.2897, 0.3211, 0.8505], ["Al", 0.9448, 0.4439, 0.6256], ["N", 0.5775, 0.0101, 0.5273], ["Al", 0.3757, 0.7858, 0.7775], ["N", 0.8882, 0.0069, 0.6257], ["Si", 0.8273, 0.9247, 0.8064], ["Al", 0.1501, 0.1401, 0.8409], ["Al", 0.557, 0.4665, 0.7376], ["N", 0.8341, 0.4986, 0.4866], ["N", 0.2648, 0.3753, 0.5676], ["O", 0.6511, 0.5534, 0.5365], ["Al", 0.9101, 0.1601, 0.7934], ["O", 0.0146, 0.4203, 0.9179], ["Al", 0.8388, 0.0012, 0.5752], ["Al", 0.2407, 0.1096, 0.5744], ["O", 0.7172, 0.6816, 0.7375], ["Si", 0.1397, 0.443, 0.5654], ["Al", 0.5572, 0.3072, 0.5979]]}, "definitions": "The barrier for holes is the channel's valence edge less the insulator's, and that for electrons is the insulator's conduction edge less the channel's. By our own rule, the glass's valence edge passes over one filled level for every 20 anions, which in oxides usually puts it 0.2 to 0.7 eV under the highest, and with nitrogen can put it further. Its conduction edge passes over up to as many empty levels that are spread over fewer than ten atoms.", "run_times": ["r²SCAN and HSE06 on the channel's crystal in our DFT code (8 atoms): 279 s on 16 vCPUs (AMD EPYC).", "melt, quench and vibrations of the glass with PET-MAD, 6 runs (137 atoms): 1,323 to 1,389 s each on 4 vCPUs (Intel Xeon).", "r²SCAN relaxation of the glass in our DFT code, 6 runs (137 atoms): 91 to 356 s each on 16 vCPUs (AMD EPYC, Intel Xeon).", "levels of the glass in our DFT code, once with HSE06 and twice with dielectric-dependent PBE0, 6 runs (137 atoms): 165 to 398 s each on 16 vCPUs (AMD EPYC, Intel Xeon).", "melt and quench of the insulator on the channel with PET-MAD, 10 runs (280 atoms): 693 to 2,501 s each on 16 vCPUs (AMD EPYC, Intel Xeon).", "r²SCAN relaxation of the stack in our DFT code, 10 runs (280 atoms): 294 to 865 s each on 16 vCPUs (AMD EPYC, Intel Xeon)."]}